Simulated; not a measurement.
{"formula": "CrCoIr6", "space_group": "P-6m2", "property": "Mössbauer parameters", "of": {"nucleus": "193Ir"}, "method": {"name": "r²SCAN", "program": "dft", "known_error": "These runs use the DFT code's usual PAW data, as the ground state did."}, "notes": ["The hyperfine field rests on the calculated magnetic order, leaves out its orbital and dipolar parts, which can be as large, and isn't given as a value. It has hardly been tested at this nucleus, and may be several times off.", "Spin–orbit coupling is left out, which can move the gradients at and beside Ir. In our tests it moved some heavy elements' by next to nothing, and Bi's in Bi₂Se₃ by over half.", "The gradients are those of the magnetic state, whose order, uneven filling of the orbitals or slight distortion can give a site a gradient or an asymmetry that the structure's symmetry forbids.", "The remaining notes are on the crystal's structure and ground state.", "r²SCAN puts the magnetic metals Cr, Fe and Co too low in energy beside many of their compounds, so one that has been made can seem unstable, most of all where that element is among its competing phases.", "r²SCAN can give a metal moments that are too large, or that the real one lacks, and can choose the wrong order."], "caution": "Some of these results are doubtful; see the notes after them.", "structure": {"cell": {"a": 5.412, "c": 4.307}, "sites": [["Cr", "1a", 0, 0, 0], ["Co", "1d", "1/3", "2/3", 0.5], ["Ir", "3j", 0.4975, 0.5025, 0], ["Ir", "3k", 0.8344, 0.1656, 0.5]], "relaxed_in": "r²SCAN", "starting_structure": "a calculated one from the Open Quantum Materials Database"}, "values": {"sites": {"Ir1": {"isomer_shift_mm_per_s": 0.5, "quadrupole_splitting_mm_per_s": -0.34, "Vzz_1e21_V_per_m2": -2.07, "asymmetry": 0.67, "Vzz_axis": "at right angles to c", "contact_hyperfine_field_T": null}, "Ir2": {"isomer_shift_mm_per_s": 0.4, "quadrupole_splitting_mm_per_s": 0.15, "Vzz_1e21_V_per_m2": 0.98, "asymmetry": 0.25, "Vzz_axis": "at right angles to c (towards a neighbouring Co)", "contact_hyperfine_field_T": null}}, "mean_isomer_shift_mm_per_s": 0.45}, "ground_state": {"method": "r²SCAN", "program": "dft", "energy_above_hull_meV_per_atom": 57, "magnetic_order": "ferrimagnetic"}, "notes_on_the_results": {"notes": ["The parameters are for atoms at rest. Velocities are for the γ ray of 73 keV. The splitting has the sign of eQVzz, for the ground level's tabulated quadrupole moment Q of +751 mb (Stone, IAEA, INDC(NDS)-0833, 2021). A site's number counts its element's sites in the structure's order.", "At Ir1, a coarser mesh of k-points changes the quadrupole splitting by 0.03 mm/s.", "At Ir1 the calculation gives a contact hyperfine field of +12.9 T, counted as positive along the crystal's net spin moment.", "At Ir2, a coarser mesh of k-points changes the quadrupole splitting by 0.02 mm/s.", "At Ir2 the calculation gives a contact hyperfine field of −8.0 T, counted as positive along the crystal's net spin moment.", "By Löwdin's projections in the DFT code, Ir1's d orbitals hold 7.89 electrons, and dxy + dx²−y² − (dxz + dyz)/2 − dz² is 0.00, with z along the axis of Vzz; Ir2's d orbitals hold 7.89 electrons, and dxy + dx²−y² − (dxz + dyz)/2 − dz² is −0.08, with z along the axis of Vzz. These counts move charge from anions to cations, so they compare only between sites with like neighbours, and to about 0.03 electron. A positive imbalance makes Vzz more positive, but uneven p orbitals, which aren't counted, often outweigh it.", "The isomer shift is against Ir metal, from the density at the nucleus by a straight line that is fitted to the measured shifts of 7 sites. So few sites make the known error itself unsure, and five of them are complex ions, which we calculated in salts of our own choice."]}, "run_times": {"this_property": ["r²SCAN single point with electric field gradients (8 atoms, 4,275 k-points, spin-polarised): 71 s on 16 vCPUs (Intel Xeon).", "r²SCAN single point with electric field gradients on a coarser k-mesh as a check (8 atoms, 2,160 k-points, spin-polarised): 3.2 min on 4 vCPUs (Intel Xeon).", "r²SCAN single point (8 atoms, 972 k-points, spin-polarised): 2.8 min on 4 vCPUs (Intel Xeon).", "Together these used 43 vCPU-minutes."]}}